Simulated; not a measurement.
{"formula": "V2FeRuSb2", "space_group": "Pm", "property": "band gap", "method": {"name": "HSE06, without phonons or spin–orbit coupling", "program": "dft", "known_error": "In our tests HSE06 closed several narrow gaps, of up to 0.3 eV, and an optical one of 0.75 eV. A zero can also be false where the real crystal has a lower symmetry."}, "notes": ["The run keeps the crystal's symmetry, so it could miss a gap that needs orbitals or charges to order.", "The remaining notes are on the crystal's structure and ground state.", "r²SCAN puts the magnetic metals Cr, Fe and Co too low in energy beside many of their compounds, so one that has been made can seem unstable, most of all where that element is among its competing phases.", "r²SCAN can give a metal moments that are too large, or that the real one lacks, and can choose the wrong order."], "caution": "Some of these results are doubtful; see the notes after them.", "values": {"band_gap_eV": 0.0}, "structure": {"cell": {"a": 7.256, "b": 4.176, "c": 13.913, "beta": 99.91}, "sites": [["V", "1a", 0, 0, 0], ["V", "1a", 0.2454, 0, 0.7504], ["V", "1a", 0.493, 0, 0.5016], ["V", "1a", 0.746, 0, 0.2438], ["V", "1b", 0.001, 0.5, 0.5016], ["V", "1b", 0.2445, 0.5, 0.2443], ["V", "1b", 0.4981, 0.5, 0.002], ["V", "1b", 0.7521, 0.5, 0.7524], ["Fe", "1a", 0.1847, 0, 0.5634], ["Fe", "1a", 0.6846, 0, 0.0629], ["Fe", "1a", 0.9375, 0, 0.8134], ["Fe", "1b", 0.1855, 0.5, 0.0612], ["Ru", "1a", 0.4313, 0, 0.3089], ["Ru", "1b", 0.4347, 0.5, 0.8128], ["Ru", "1b", 0.6845, 0.5, 0.5643], ["Ru", "1b", 0.9348, 0.5, 0.3087], ["Sb", "1a", 0.1233, 0, 0.3799], ["Sb", "1a", 0.3705, 0, 0.1191], ["Sb", "1a", 0.6329, 0, 0.8785], ["Sb", "1a", 0.8825, 0, 0.6292], ["Sb", "1b", 0.1164, 0.5, 0.8764], ["Sb", "1b", 0.363, 0.5, 0.623], ["Sb", "1b", 0.6225, 0.5, 0.375], ["Sb", "1b", 0.8714, 0.5, 0.1188]], "relaxed_in": "r²SCAN", "starting_structure": "a calculated one from the Open Quantum Materials Database"}, "ground_state": {"method": "r²SCAN", "program": "dft", "energy_above_hull_meV_per_atom": 57, "band_gap_eV": 0.0, "band_gap_with_spin_orbit_eV": 0.0, "magnetic_order": "antiferromagnetic"}, "notes_on_the_results": {"notes": ["The valence and conduction bands overlap, by at least 0.27 eV.", "The moments change markedly in HSE06: one on Fe is 2.67 μB, against 1.50 μB in r²SCAN.", "In a metal a hybrid usually overstates the moments of d electrons, so the larger moment needn't be the right one.", "The remaining notes are on the crystal's structure and ground state.", "The ground state's bands, in r²SCAN, touch or overlap only slightly, and that functional can close a real gap."]}, "run_times": {"this_property": ["HSE06 single point with band energies (48 atoms, 8 k-points, bands at 3 k-points, spin-polarised): 3.7 min on 32 vCPUs (AMD EPYC).", "HSE06 single point (48 atoms, 8 k-points, spin-polarised): 2.0 min on 32 vCPUs (AMD EPYC).", "Together these used 3.0 vCPU-hours."]}}